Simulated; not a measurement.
{"formula": "NaAlTa(PO4)3", "space_group": "R3c", "property": "relaxed structure and formation energy", "method": {"name": "r²SCAN", "program": "dft", "known_error": "On oxides and halides in our tests, it missed measured formation enthalpies by 0.07 eV per atom and volumes by 1% on average. Its competing phases and elements may have used any of our builds. Put on one zero, their energies agreed within 0.13 meV per atom in nine of ten, but about one magnetic run in fifty ended in another state."}, "notes": ["A learned potential took the relaxation's first steps, and DFT finished it. No distortion of lower symmetry was looked for, except any that an order of spins or orbitals brings, so the crystal may be unstable against one.", "The values with spin–orbit coupling rest on a further run, with no atom moved. All the others leave it out.", "The hull is built from a list of measured and predicted phases of these elements, in the same method. Most of those were relaxed by a learned potential and then loosely by DFT, which in a few left the potential's cell as it was.", "In our tests the cohesive energies of 22 transition metals missed by 0.4 eV per atom on average, and a compound carries its elements' errors in proportion.", "A label such as O1 counts that element's sites, in the structure's order.", "Our list of phases has no other structure of this formula, so none was compared.", "The relaxed crystal is itself among the listed phases, one from the Materials Project.", "In a wide-gap oxide of Ti, V, Nb, Ta, Mo or W, the gap in r²SCAN is typically 0 to 15% below the measured edge of absorption, by our tests."], "structure": {"cell": {"a": 8.501, "c": 21.796}, "sites": [["Na", "6a", 0, 0, -0.0003], ["Al", "6a", 0, 0, 0.1395], ["Ta", "6a", 0, 0, 0.3519], ["P", "18b", 0.0147, 0.2933, 0.2423], ["O", "18b", 0.0214, 0.1955, 0.9062], ["O", "18b", 0.0289, 0.1983, 0.1863], ["O", "18b", 0.1556, 0.471, 0.9678], ["O", "18b", 0.1788, 0.4788, 0.2501]], "relaxed_in": "r²SCAN", "before_relaxation": {"source": "a calculated one from the Materials Project", "space_group": "R3c", "cell": {"a": 8.55, "c": 22.225}, "sites": [["Na", "6a", 0, 0, 0], ["Al", "6a", 0, 0, 0.1407], ["Ta", "6a", 0, 0, 0.3503], ["P", "18b", 0.0131, 0.2922, 0.2423], ["O", "18b", 0.025, 0.1962, 0.9041], ["O", "18b", 0.034, 0.2008, 0.187], ["O", "18b", 0.1605, 0.4673, 0.9665], ["O", "18b", 0.1749, 0.4787, 0.2521]]}}, "values": {"formation_energy_eV_per_atom": -2.738, "energy_above_hull_meV_per_atom": 0, "cohesive_energy_eV_per_atom": 5.9, "band_gap_eV": 3.98, "gap_is_direct": true, "least_direct_gap_eV": 3.98, "density_g_per_cm3": 3.77, "volume_Å3_per_atom": 12.63, "magnetic_order": "none", "formation_energy_with_spin_orbit_eV_per_atom": -2.737, "band_gap_with_spin_orbit_eV": 3.9, "least_direct_gap_with_spin_orbit_eV": 3.9, "dimensions_of_bonding": 3, "is_polar": true, "nearest_neighbours_Å": {"P–O": 1.5, "Al–O": 1.88, "Ta–O": 1.94, "Na–O": 2.35}, "neighbours": {"Na": "6 O (3 at 2.35 and 3 at 2.58 Å)", "Al": "6 O (3 at 1.88 and 3 at 1.91 Å) [AlO₆ octahedron, angles 84 to 93°]", "Ta": "6 O (3 at 1.94 and 3 at 1.97 Å) [TaO₆ octahedron]", "P": "4 O (2 at 1.50, 1 at 1.55 and 1 at 1.56 Å)", "O1": "1 P at 1.56 Å, 1 Ta at 1.97 Å (P–O–Ta 145°) and 1 Na at 2.58 Å", "O2": "1 P at 1.50 Å and 1 Al at 1.88 Å (P–O–Al 156°)", "O3": "1 P at 1.55 Å and 1 Ta at 1.94 Å (P–O–Ta 155°)", "O4": "1 P at 1.50 Å, 1 Al at 1.91 Å (P–O–Al 147°) and 1 Na at 2.35 Å"}, "shortest_distances_of_other_pairs_Å": {"Na–Al": 3.05, "Na–Ta": 3.22}, "lowest_mixture_of_other_formulas": [{"formula": "NaAlP2O7", "space_group": "P2_1/c", "share_of_atoms": 0.611, "formation_energy_eV_per_atom": -2.685, "structure_is_from": "the Materials Project"}, {"formula": "TaO(PO4)", "space_group": "Pnma", "share_of_atoms": 0.389, "formation_energy_eV_per_atom": -2.812, "structure_is_from": "the Materials Project"}], "energy_above_that_mixture_meV_per_atom": -4}, "notes_on_the_results": {"notes": ["Through its 6 O, Na shares faces with 1 Al and 1 Ta, and corners with 6 P. Through its 6 O, Al shares a face with 1 Na, and corners with 6 P. Through its 6 O, Ta shares a face with 1 Na, and corners with 6 P. Through its 4 O, P shares corners with 2 Na, 2 Al and 2 Ta.", "The formation energy is relative to bcc Na, fcc Al, bcc Ta, black P (measured enthalpies usually start from red P or else from white P, which lies higher) and O₂ molecules.", "No moments survive from a start with parallel spins.", "The band gap is direct, at Γ."]}, "run_times": {"relaxation_and_ground_state": ["The learned potential PET-MAD, first guess at the structure, which DFT may not use (36 atoms): 14 s on 4 vCPUs (AMD EPYC).", "r²SCAN single point, 2 runs (36 atoms): 26 s (16 k-points) and 41 s (3×3×3 k-mesh, spin-polarised) on 4 vCPUs (Intel Xeon).", "r²SCAN single point (36 atoms, 108 k-points): 9 s on 16 vCPUs (AMD EPYC).", "r²SCAN relaxation (36 atoms, 3×3×3 k-mesh, 5 steps): 15 s on 16 vCPUs (AMD EPYC).", "r²SCAN single point with band energies (36 atoms, 3×3×3 k-mesh, bands at 35 k-points): 52 s on 16 vCPUs (Intel Xeon).", "r²SCAN single point with band energies (36 atoms, 3×3×3 k-mesh, bands at 3 k-points): 29 s on 4 vCPUs (Intel Xeon).", "r²SCAN+SOC single point with band energies (36 atoms, 16 k-points, bands at 7 k-points): 28 s on 16 vCPUs (Intel Xeon).", "Together these used 35 vCPU-minutes."]}}